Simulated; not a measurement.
{"formula": "Ni5O6", "space_group": "C2/m", "property": "orbital make-up of the electronic states", "method": {"name": "r²SCAN+U (U = 2.4 eV on Ni), with Löwdin's projections of the states", "program": "our DFT code", "known_error": "In our tests on eleven compounds of Cr to Ni, VASP's U, which acts on other orbitals than our DFT code's, gave the d states 1 to 9 points more of the valence edge, in one made the lowest empty state another band's, and moved the d states' centre up by up to 0.4 eV and the anion's p down by up to 0.6 in the five where those were compared, while another choice of orbitals often changes a share by 10 to 60% of itself."}, "notes": ["Our DFT code projects the states on free atoms' orbitals, made orthogonal by Löwdin's method, and our own script averages over energy, so counts and shares are approximate.", "A shell's centre is the mean energy of the middle 80% of its filled states, over all its element's atoms, and its marks are the means around their 10% and 90% points. Its count includes its share of the bonds, so a formally empty shell has one too.", "What a shell has below the lowest energy that is counted, as in the 2s bands of N, O and F, is left out, so its count can be short.", "Energies are from the valence-band top, and states are counted down to −12 eV. A shell may have gaps between its marks, so its centre is a mean and needn't be a level. Weight in a distant band can pull a mark far out, and the centre too.", "The U lowers the filled states of the shell that it acts on and raises the empty ones, so these figures depend on its size.", "The shares of the highest filled and the lowest empty state are means over any states that are degenerate with them. Those within 0.3 eV can differ, since a flatter band nearby can outweigh that state.", "The rest of the states lies in shells that aren't named, such as most elements' outer s, or in no orbital, as between the atoms. Most metals' empty p shells aren't projected on, so their neighbours' counts and shares take in part of that weight.", "The remaining notes are on the crystal's structure and ground state.", "In our tests on oxides of divalent Mn or Ni, the gap in r²SCAN with a U was mostly too narrow, by up to 1.8 eV.", "r²SCAN+U can choose the wrong magnetic order, or give one to a crystal that really has none."], "caution": "The crystal's structure or ground state is in some doubt; see the notes after the results.", "structure": {"cell": {"a": 5.126, "b": 8.653, "c": 5.108, "beta": 111.01}, "sites": [["Ni", "2a", 0, 0, 0], ["Ni", "4g", 0, 0.3393, 0], ["Ni", "4h", 0, 0.1694, 0.5], ["O", "4i", 0.2571, 0, 0.7788], ["O", "8j", 0.2215, 0.1848, 0.2335]], "relaxed_in": "r²SCAN+U (U = 2.4 eV on Ni)", "starting_structure": "a calculated one from the Materials Project"}, "values": {"filled_shells": {"Ni 3d": {"electrons_per_atom": 8.2, "centre_eV": -3.3, "lower_mark_eV": -5.9, "upper_mark_eV": -1.4}, "O 2p": {"electrons_per_atom": 5.1, "centre_eV": -3.67, "lower_mark_eV": -6.4, "upper_mark_eV": -1.0}}, "shares_within_0.3_eV_of_the_valence_band_top_percent": {"O 2p": 64, "Ni 3d": 34, "the rest": 2}, "shares_within_0.3_eV_of_the_conduction_band_bottom_percent": {"O 2p": 53, "Ni 3d": 41, "the rest": 6}, "shares_of_the_highest_filled_state_percent": {"O 2p": 66, "Ni 3d": 32, "the rest": 2}, "shares_of_the_lowest_empty_state_percent": {"O 2p": 51, "Ni 3d": 43, "the rest": 6}, "other_spins_edge_below_the_valence_band_top_eV": 0.22, "other_spins_edge_above_the_conduction_band_bottom_eV": 0.07, "top_and_bottom_have_opposite_spins": false}, "ground_state": {"method": "r²SCAN+U", "program": "our DFT code", "energy_above_hull_meV_per_atom": 55, "magnetic_order": "ferrimagnetic", "kind_of_order_is_decided_in_this_method": false}, "notes_on_the_results": {"notes": ["The remaining notes are on the crystal's structure and ground state.", "The magnetic order is undecided, since most of the net moment is that of Ni spins, alone or in chains or layers, on which the other spins' couplings largely cancel, and no order was obtained that differs only in that these alternate.", "The electrons with a U may settle in several states, and this is the lowest that a search found in this cell."]}, "run_times": {"this_property": ["Our DFT code, r²SCAN+U single point with density of states (11 atoms, 294 k-points, 2,028-point k-mesh for the density of states, spin-polarised): 74 s on 16 vCPUs (AMD EPYC)."]}}